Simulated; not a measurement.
{"formula": "SrTi4(PO4)6", "space_group": "R-3", "property": "electric field gradients and quadrupole couplings", "method": {"name": "r²SCAN", "program": "dft", "known_error": "In our tests on 74 crystals, 83 quadrupole couplings of various elements lay typically 10% from the measured ones, and within 25% four times in five, though small ones can be far off."}, "notes": ["The gradients are for atoms at rest. Vzz is the tensor's principal value of largest size. A coupling is the size of eQVzz/h, for the isotope's tabulated quadrupole moment Q (Stone, IAEA, INDC(NDS)-0833, 2021). A site's number counts its element's sites in the structure's order.", "The remaining notes are on the crystal's structure and ground state.", "In a wide-gap oxide of Ti, V, Nb, Ta, Mo or W, the gap in r²SCAN is typically 0 to 15% below the measured edge of absorption, by our tests."], "values": {"sites": {"Sr": {"Vzz_1e21_V_per_m2": -13.3, "asymmetry": 0.0, "isotope": "87Sr", "quadrupole_coupling_size_MHz": 97.8, "highest_NQR_line_MHz": 16.3}, "Ti1": {"Vzz_1e21_V_per_m2": -0.92, "asymmetry": 0.0, "Vzz_axis": "along c", "isotope": "49Ti", "quadrupole_coupling_size_MHz": 5.5, "highest_NQR_line_MHz": 1.18}, "Ti2": {"Vzz_1e21_V_per_m2": 0.72, "asymmetry": 0.0, "Vzz_axis": "along c", "isotope": "49Ti", "quadrupole_coupling_size_MHz": 4.32, "highest_NQR_line_MHz": 0.927}, "P": {"Vzz_1e21_V_per_m2": 0.85, "asymmetry": 0.29}, "O1": {"Vzz_1e21_V_per_m2": 9.35, "asymmetry": 0.32, "isotope": "17O", "quadrupole_coupling_size_MHz": 5.79, "highest_NQR_line_MHz": 1.7}, "O2": {"Vzz_1e21_V_per_m2": 9.42, "asymmetry": 0.12, "isotope": "17O", "quadrupole_coupling_size_MHz": 5.83, "highest_NQR_line_MHz": 1.75}, "O3": {"Vzz_1e21_V_per_m2": 9.42, "asymmetry": 0.1, "isotope": "17O", "quadrupole_coupling_size_MHz": 5.83, "highest_NQR_line_MHz": 1.75}, "O4": {"Vzz_1e21_V_per_m2": 9.16, "asymmetry": 0.23, "isotope": "17O", "quadrupole_coupling_size_MHz": 5.67, "highest_NQR_line_MHz": 1.68}}}, "structure": {"cell": {"a": 8.323, "c": 22.684}, "sites": [["Sr", "3a", 0, 0, 0], ["Ti", "6c", 0, 0, 0.1492], ["Ti", "6c", 0, 0, 0.3548], ["P", "18f", 0.003, 0.2856, 0.7482], ["O", "18f", 0.0142, 0.1889, 0.0908], ["O", "18f", 0.0142, 0.8187, 0.1942], ["O", "18f", 0.0716, 0.2179, 0.4002], ["O", "18f", 0.0767, 0.2187, 0.6976]], "relaxed_in": "r²SCAN", "starting_structure": "a calculated one from the Materials Project"}, "ground_state": {"method": "r²SCAN", "program": "dft", "energy_above_hull_meV_per_atom": 0, "magnetic_order": "none"}, "run_times": {"this_property": ["r²SCAN single point with electric field gradients (35 atoms, 98 k-points): 15 s on 16 vCPUs (AMD EPYC)."]}}